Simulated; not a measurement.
{"series": "Capture at the levels of Cr_La in hexagonal La₂O₃", "what_changes": "the charge", "about": "These values are gathered from the members' own records, and the series may have further members that aren't given here. A pair of members is compared in the methods that have both. The methods disagree on it if two put it in opposite orders, each by more than any stated margin, and it's otherwise too close to tell if one is within that margin. Signs are counted likewise. A percentage is null where the mean size is within the margin. Agreement between methods doesn't show that they're right.", "quantities": [{"quantity": "the level above the valence band, in eV", "methods_and_checks": ["DFT, in supercells of 120 to 224 sites, with the screened hybrid HSE06, r²SCAN with 1/ε∞ of exact exchange (DD-r²SCAN), the middle-range hybrid HISS and plain r²SCAN. Each has its own band edges and its own curves, along the line between the two charges' minima. A small v is a vacancy. HSE06's levels passed their lab check, missing 55 measured ones, mostly in Si, Ge and GaN, by 0.13 eV on average (10% of the gap), while HISS's and r²SCAN's failed it. HSE06's differences within a host missed by 0.14 eV, nearly their own mean size, its only three in oxides were about 0.4 eV too shallow, and no gate oxide or silicon nitride was checked."], "members": [{"member": "(+4/+3)", "note": "Its own record has further notes. It's outside the gap in r²SCAN.", "HSE06": 0.33, "DD-r²SCAN": 0.87, "HISS": 0.89, "r²SCAN": -0.31}, {"member": "(+3/+2)", "note": "Its own record has further notes.", "HSE06": 0.95, "DD-r²SCAN": 1.14, "HISS": 0.92, "r²SCAN": 0.73}, {"member": "(+2/+1)", "note": "Its own record has further notes.", "HSE06": 1.36, "DD-r²SCAN": 1.52, "HISS": 1.39, "r²SCAN": 1.03}, {"member": "(+1/0)", "HSE06": 2.86, "DD-r²SCAN": 3.08, "HISS": 3.01, "r²SCAN": 2.47}, {"member": "(0/-1)", "note": "Its own record has further notes.", "HSE06": 2.92, "DD-r²SCAN": 3.45, "HISS": 3.35, "r²SCAN": 2.52}, {"member": "(-2/-3)", "note": "-2 is never the stable charge. Its own record has further notes. In Cr_La(-3), Cr has left its site.", "HSE06": 4.73, "DD-r²SCAN": 5.3, "HISS": 5.46}], "agreement": {"margin": 0.03, "all methods": {"on_each_member's_sign": {"agree": 5}, "on_each_pair's_order": {"agree": 14, "disagree": 0}}, "DD-r²SCAN against HSE06": {"on_each_member's_sign": {"agree": 6, "disagree": 0}, "on_each_pair's_order": {"agree": 15, "disagree": 0}, "mean_difference": 0.368, "mean_absolute_difference_as_percent_of_the_mean_size": 16.8, "mean_absolute_difference_in_changes_between_members_as_percent_of_their_mean_size": 11.6}, "HISS against HSE06": {"on_each_member's_sign": {"agree": 6, "disagree": 0}, "on_each_pair's_order": {"agree": 14, "disagree": 0}, "mean_difference": 0.312, "mean_absolute_difference_as_percent_of_the_mean_size": 14.7, "mean_absolute_difference_in_changes_between_members_as_percent_of_their_mean_size": 19.3}, "r²SCAN against HSE06": {"on_each_pair's_order": {"agree": 10, "disagree": 0}, "mean_difference": -0.396, "mean_absolute_difference_as_percent_of_the_mean_size": 23.5, "mean_absolute_difference_in_changes_between_members_as_percent_of_their_mean_size": 12.8}}}, {"quantity": "the mean of the two charges' relaxation energies, in eV", "methods_and_checks": ["DFT, in supercells of 120 to 224 sites, with the screened hybrid HSE06, r²SCAN with 1/ε∞ of exact exchange (DD-r²SCAN), the middle-range hybrid HISS and plain r²SCAN. Each has its own band edges and its own curves, along the line between the two charges' minima. A small v is a vacancy. These missed their lab check: 20 in HSE06, mostly in GaN, were too large by 0.17 eV on average (53% of their mean), as an offset and not a factor, though changes within a host were good to 28%."], "members": [{"member": "(+4/+3)", "note": "Its own record has further notes. HSE06's and r²SCAN's rest on an extended curve.", "HSE06": 1.05, "DD-r²SCAN": 1.11, "HISS": 1.18}, {"member": "(+3/+2)", "note": "Its own record has further notes.", "HSE06": 1.17, "DD-r²SCAN": 1.2, "HISS": 1.27, "r²SCAN": 0.98}, {"member": "(+2/+1)", "note": "Its own record has further notes.", "HSE06": 1.25, "DD-r²SCAN": 1.28, "HISS": 1.36, "r²SCAN": 1.07}, {"member": "(+1/0)", "HSE06": 1.64, "DD-r²SCAN": 1.7, "HISS": 1.79, "r²SCAN": 1.4}, {"member": "(0/-1)", "note": "Its own record has further notes.", "HSE06": 1.81, "DD-r²SCAN": 1.89, "HISS": 1.95, "r²SCAN": 1.58}, {"member": "(-2/-3)", "note": "-2 is never the stable charge. Its own record has further notes. In Cr_La(-3), Cr has left its site. HSE06's, DD-r²SCAN's and HISS's rest on an extended curve.", "HSE06": 0.94, "DD-r²SCAN": 0.97, "HISS": 0.97}]}, {"quantity": "the classical barrier to capturing an electron, in eV, where the level is in the gap and the curves give one under 2.5", "methods_and_checks": ["DFT, in supercells of 120 to 224 sites, with the screened hybrid HSE06, r²SCAN with 1/ε∞ of exact exchange (DD-r²SCAN), the middle-range hybrid HISS and plain r²SCAN. Each has its own band edges and its own curves, along the line between the two charges' minima. A small v is a vacancy. These missed their lab check: half of 16 in HSE06 were 0.12 to 2.3 eV where the measured activation energy is under 0.09, so a high one doesn't show that the real capture is slow."], "members": [{"member": "(+4/+3)", "note": "Its own record has further notes. HSE06's is over 2.5."}, {"member": "(+3/+2)", "note": "Its own record has further notes. HSE06's and r²SCAN's rest on an extended curve."}, {"member": "(+2/+1)", "note": "Its own record has further notes. r²SCAN's rests on an extended curve."}, {"member": "(+1/0)", "note": "HSE06's, DD-r²SCAN's, HISS's and r²SCAN's rest on an extended curve.", "HSE06": 0.09, "r²SCAN": 0.04}, {"member": "(0/-1)", "note": "Its own record has further notes. HSE06's, DD-r²SCAN's, HISS's and r²SCAN's rest on an extended curve.", "HSE06": 0.07, "HISS": 0.09, "r²SCAN": 0.0}, {"member": "(-2/-3)", "note": "-2 is never the stable charge. Its own record has further notes. In Cr_La(-3), Cr has left its site. DD-r²SCAN's rests on an extended curve.", "HSE06": 0.06, "DD-r²SCAN": 0.02, "HISS": 0.09}]}, {"quantity": "the classical barrier to capturing a hole, in eV, where the level is in the gap and the curves give one under 2.5", "methods_and_checks": ["DFT, in supercells of 120 to 224 sites, with the screened hybrid HSE06, r²SCAN with 1/ε∞ of exact exchange (DD-r²SCAN), the middle-range hybrid HISS and plain r²SCAN. Each has its own band edges and its own curves, along the line between the two charges' minima. A small v is a vacancy. These missed their lab check: half of 16 in HSE06 were 0.12 to 2.3 eV where the measured activation energy is under 0.09, so a high one doesn't show that the real capture is slow."], "members": [{"member": "(+4/+3)", "note": "Its own record has further notes.", "DD-r²SCAN": 0.01, "HISS": 0.02}, {"member": "(+3/+2)", "note": "Its own record has further notes.", "HSE06": 0.01, "DD-r²SCAN": 0.0, "HISS": 0.03, "r²SCAN": 0.01}, {"member": "(+2/+1)", "note": "Its own record has further notes. HSE06's and DD-r²SCAN's rest on an extended curve.", "HSE06": 0.0, "DD-r²SCAN": 0.02, "HISS": 0.0, "r²SCAN": 0.0}, {"member": "(+1/0)", "note": "HSE06's, DD-r²SCAN's and r²SCAN's rest on an extended curve."}, {"member": "(0/-1)", "note": "Its own record has further notes. HSE06's is not found, as the level stops moving. DD-r²SCAN's, HISS's and r²SCAN's rest on an extended curve."}, {"member": "(-2/-3)", "note": "-2 is never the stable charge. Its own record has further notes. In Cr_La(-3), Cr has left its site. HSE06's is over 2.5."}]}]}